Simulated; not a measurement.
{"formula": "NiGeS3", "space_group": "Amm2", "property": "spin–orbit splittings at the band edges", "method": {"name": "r²SCAN with spin–orbit coupling", "program": "dft", "known_error": "In our tests on 11 semiconductors with no atom heavier than tellurium, r²SCAN's split-off energies were typically 5% under the measured ones (in Carrier and Wei, arXiv:cond-mat/0403409), while its gaps are usually too narrow, and its spin splittings have had only one test against measurement (Sakano et al., arXiv:1205.3005)."}, "notes": ["The bands, and so the gap, were made self-consistent with spin–orbit coupling, with no atom moved.", "Coordinates of k are in the reciprocal axes of the conventional cell."], "caution": "Some of these results are doubtful; see the notes after them.", "structure": {"cell": {"a": 3.332, "b": 6.245, "c": 11.984}, "sites": [["Ni", "2a", 0, 0, 0], ["Ge", "2b", 0.5, 0, 0.401], ["S", "2a", 0, 0, 0.2805], ["S", "4e", 0.5, 0.2244, 0.0234]], "relaxed_in": "r²SCAN+rVV10", "starting_structure": "a calculated one from the Alexandria database"}, "values": {"r²SCAN_gap_without_the_coupling_eV": 0.65, "r²SCAN_gap_with_the_coupling_eV": 0.64, "valence_top_at": "near k = (0, 0.03, 0.01)", "conduction_bottom_at": "near k = (0.27, 0.5, 0.5)", "valence_spin_splitting_meV": 14, "valence_spin_splitting_coefficient_α_eV_Å": 0.22, "conduction_spin_splitting_meV": 13}, "ground_state": {"method": "r²SCAN+rVV10", "program": "dft", "energy_above_hull_meV_per_atom": 124, "magnetic_order": "none"}, "notes_on_the_results": {"notes": ["r²SCAN's gap with the coupling, 0.64 eV, is well under HSE06's with spin–orbit coupling, 2.01, which can make the spin splittings many times too large.", "Without the coupling, neither edge is a threefold level that lies clear of the other bands, so no split-off energy is given.", "Spins at the valence edge: the band's two branches lie 14 meV apart. The edge lies 0.032 Å⁻¹ from Γ, where time reversal makes them meet, and 3.8 meV higher than the band there. Near Γ they part by 2αk, with a linear coefficient α of 0.22 eV Å along [0 1 0] and next to nothing across it. The spins keep mostly to one axis, along [1 0 0]. Their component along it makes up 100% of their squared length, with each direction of k weighted by its splitting squared. Rashba's pattern makes up 48% of the spins' squared length, with the same weights.", "Spins at the conduction edge: the band's two branches lie 13 meV apart, with their spins roughly along [0 1 0]. The edge is a valley away from the k-points at which time reversal makes them meet, so it has no linear coefficient.", "The remaining notes are on the crystal's structure and ground state.", "Another structure of this formula, one built by analogy with a form of PdGeS₃, in space group C2/m, lies 92 meV per atom below the crystal.", "At its size, the gap in r²SCAN+rVV10 is typically 20 to 40% too narrow, by our tests, and can be under half the real one."]}, "run_times": {"this_property": ["r²SCAN single point, 2 runs (5 atoms): 4 s (72 k-points) and 8 s (288 k-points) on 4 vCPUs (Intel Xeon).", "r²SCAN single point with band energies, 2 runs (5 atoms, 192 k-points): 10 s (bands at 38 k-points) and 15 s (bands at 198 k-points) on 4 vCPUs (AMD EPYC).", "r²SCAN+SOC single point with band energies (5 atoms, 120 k-points, with a search for the band edges over many further k-points): 12 s on 16 vCPUs (AMD EPYC).", "Together these used 5.7 vCPU-minutes."]}}